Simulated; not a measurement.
{"material": "Nb₃Rh on H-terminated diamond(001)", "family": "contacts to diamond", "design": {"semiconductor": "diamond", "face": "(001)", "contact": "Nb3Rh", "termination": "H"}, "name": "Nb₃Rh on H-terminated diamond(001)", "semiconductor": "diamond", "semiconductor_face": "(001)", "contact": "Nb3Rh", "contact_structure": "relaxed from COD 1538197", "contact_space_group": "Pm-3n", "spin": "none, so any magnetic order is left out", "terminating_element": "H", "segregated_element": null, "method": "Periodic cells of alternating semiconductor and contact, each with two interfaces and its own orientation of the contact, which takes the strain. The learned potential PET-MAD chose each cell's endings and arrangement. Our DFT code then relaxed all but the semiconductor's middle in r²SCAN (PAW, 480 eV). A barrier joins r²SCAN's Fermi level to the bulk's HSE06 band edges through the electrostatic potential in that middle, with spin–orbit coupling in the valence edge. It and the interface energy are means of the cell's two interfaces. The interface energy is against the bulk semiconductor and the strained contact, whose strain energy is the learned potential's, at the chemical potentials given, which are in the middle of any range that is left free, and against the pure element for any added atoms. That with no reservoir has each cell at the potentials that favour it least, of those that the two crystals allow. A relaxation has settled once its forces are under 0.12 eV/Å and the next step promises under 0.03 eV, or once they are under 0.35 eV/Å and two steps have gained under 0.03 eV.", "check_against_measurements": {"summary": "This method failed its comparison with measurements on such contacts. Against published hole barriers of 38 contacts on bare or terminated diamond, it was 0.62 eV off (root mean square), and 0.31 eV too high on average. The difference between two contacts or terminations was 0.66 eV off, which ties with the 0.67 eV of predicting none. Compounds and interface energies are unchecked. That comparison came before terminated faces were made to keep their order, and a rerun of most of those cases was no better. The calculated gap is 5.30 eV, against a measured 5.47 (as quoted by Baumann and Nemanich, Journal of Applied Physics 83, 2072, 1998). So these values are this method's, and aren't known to be a real contact's.", "properties": {}}, "notes": ["every interface is clean and at 0 K; the search lets the outer 3 to 4 Å of each crystal mix, which for a reactive metal can take up most or all of the contact, as that may be only 11 Å thick", "the search is short and can miss the lowest arrangement, and the barriers have no image lowering or band bending", "the k-mesh is shifted to leave out the zone's centre, so states at a band's very edge aren't sampled; a negative barrier means that the Fermi level lies in the band, and its size is rough", "VASP supplied the band edges' small steps from the k-mesh to the true extrema, and the spin–orbit shift", "each face has one terminating atom for each of its outer atoms, and the search favoured arrangements that keep that layer on it under the contact"], "electron_barrier_eV": 4.31, "hole_barrier_eV": 0.98, "hse06_band_gap_eV": 5.3, "interface_energy_J_per_m2": 2.59, "interface_energy_with_no_reservoir_J_per_m2": 2.76, "values_are": "means over the cells", "cells_without_a_result": 0, "barrier_standard_error_eV": 0.1, "barrier_standard_error_is": "from the 0.14 eV by which such a contact's cells usually scatter", "chemical_potentials_against_the_elements_eV": {"C": 0.0, "Nb": -0.21, "Rh": -0.63}, "cells": [{"contact_face": "(110)", "contact_strains_percent": [3.8, -2.2], "area_angstrom2": 38.0, "formula": "C132H12Nb24Rh10", "electron_barrier_eV": 4.39, "hole_barrier_eV": 0.91, "interface_energy_J_per_m2": 2.42, "k_mesh": [6, 4, 1], "largest_force_eV_per_angstrom": 0.262, "relaxation_settled": true, "thickest_mixed_layer_angstrom": 0.0, "contact_atoms": 34, "contact_atoms_over_3.6_angstrom_from_the_semiconductors": 30, "structure_from_the_learned_potential": {"lattice_angstrom": [[5.035, 0.0, 0.0], [0.0, 7.553, 0.0], [0.048, 2.441, 38.548]], "species": ["Nb", "Nb", "Nb", "Nb", "Nb", "Nb", "Rh", "Rh", "H", "H", "H", "H", "H", "H", "C", "C", "C", "C", "C", "C", "C", "C", "C", "C", "C", "C", "C", "C", "C", "C", "C", "C", "C", "C", "C", "C", "C", "C", "C", "C", "C", "C", "C", "C", "C", "C", "C", "C", "C", "C", "C", "C", "C", "C", "C", "C", "C", "C", "C", "C", "C", "C", "C", "C", "C", "C", "C", "C", "C", "C", "C", "C", "C", "C", "C", "C", "C", "C", "C", "C", "C", "C", "C", "C", "C", "C", "C", "C", "C", "C", "C", "C", "C", "C", "C", "C", "C", "C", "C", "C", "C", "C", "C", "C", "C", "C", "C", "C", "C", "C", "C", "C", "C", "C", "C", "C", "C", "C", "C", "C", "C", "C", "C", "C", "C", "C", "C", "C", "C", "C", "C", "C", "C", "C", "C", "C", "C", "C", "C", "C", "C", "C", "C", "C", "C", "C", "H", "H", "H", "H", "H", "H", "Rh", "Rh", "Nb", "Nb", "Nb", "Nb", "Nb", "Nb", "Rh", "Rh", "Nb", "Nb", "Nb", "Nb", "Nb", "Nb", "Rh", "Rh", "Nb", "Nb", "Nb", "Nb", "Nb", "Nb", "Rh", "Rh"], "cartesian_positions_angstrom": [[3.722, 5.955, -14.321], [1.207, 4.192, -14.315], [4.981, 1.294, -13.493], [2.462, 1.296, -13.475], [3.73, 4.017, -12.566], [1.212, 6.138, -12.563], [1.234, 3.258, -11.96], [3.723, 6.863, -11.95], [3.806, 1.275, -9.845], [1.235, 1.254, -9.834], [1.26, 3.794, -9.835], [3.796, 6.284, -9.827], [1.253, 6.294, -9.836], [3.802, 3.782, -9.828], [4.232, 1.256, -8.832], [0.811, 1.264, -8.821], [0.814, 3.784, -8.818], [4.237, 6.297, -8.807], [0.81, 6.301, -8.825], [4.24, 3.784, -8.816], [1.174, 2.527, -8.016], [3.88, 2.517, -8.019], [1.168, 0.005, -8.012], [3.873, 7.557, -8.012], [1.167, 5.044, -8.015], [3.876, 5.038, -8.005], [2.528, 2.521, -7.206], [2.521, 7.554, -7.201], [2.518, 5.043, -7.204], [0.007, 2.52, -7.026], [5.04, 0.006, -7.024], [0.009, 5.039, -7.018], [2.522, 3.782, -6.28], [2.519, 1.262, -6.277], [2.518, 6.297, -6.27], [5.038, 1.264, -6.175], [5.036, 6.3, -6.175], [0.002, 3.777, -6.172], [1.275, 1.263, -5.334], [3.763, 3.775, -5.333], [1.269, 6.299, -5.334], [3.765, 1.259, -5.337], [3.767, 6.298, -5.333], [1.279, 3.782, -5.338], [3.763, 2.515, -4.447], [1.273, 7.557, -4.446], [1.273, 5.039, -4.447], [3.762, 5.037, -4.448], [1.273, 2.524, -4.449], [3.762, 7.556, -4.446], [2.518, 0.0, -3.561], [2.518, 2.518, -3.561], [2.518, 5.036, -3.561], [0.0, 0.0, -3.561], [0.0, 2.518, -3.561], [0.0, 5.036, -3.561], [2.518, 1.259, -2.67], [2.518, 3.777, -2.67], [2.518, 6.294, -2.67], [0.0, 1.259, -2.67], [0.0, 3.777, -2.67], [5.036, 6.294, -2.67], [3.777, 6.294, -1.78], [3.777, 1.259, -1.78], [3.777, 3.777, -1.78], [1.259, 6.294, -1.78], [1.259, 1.259, -1.78], [1.259, 3.777, -1.78], [3.777, 7.553, -0.89], [3.777, 2.518, -0.89], [3.777, 5.036, -0.89], [1.259, 7.553, -0.89], [1.259, 2.518, -0.89], [1.259, 5.036, -0.89], [0.0, 5.036, 0.0], [0.0, 0.0, 0.0], [0.0, 2.518, 0.0], [2.518, 5.036, 0.0], [2.518, 0.0, 0.0], [2.518, 2.518, 0.0], [0.0, 6.294, 0.89], [0.0, 1.259, 0.89], [0.0, 3.777, 0.89], [2.518, 6.294, 0.89], [2.518, 1.259, 0.89], [2.518, 3.777, 0.89], [1.259, 3.777, 1.78], [1.259, 6.294, 1.78], [1.259, 1.259, 1.78], [3.777, 3.777, 1.78], [3.777, 6.294, 1.78], [3.777, 1.259, 1.78], [1.259, 5.036, 2.67], [1.259, 7.553, 2.67], [1.259, 2.518, 2.67], [3.777, 5.036, 2.67], [3.777, 7.553, 2.67], [3.777, 2.518, 2.67], [2.518, 2.518, 3.561], [2.518, 5.036, 3.561], [2.518, 0.0, 3.561], [5.036, 2.518, 3.561], [5.036, 5.036, 3.561], [5.036, 0.0, 3.561], [2.518, 3.778, 4.44], [2.509, 6.295, 4.442], [2.513, 1.257, 4.441], [5.03, 6.295, 4.459], [5.029, 1.258, 4.456], [5.033, 3.778, 4.454], [1.268, 6.292, 5.341], [1.269, 1.261, 5.337], [3.761, 3.777, 5.336], [1.272, 3.78, 5.333], [3.754, 6.296, 5.338], [3.756, 1.256, 5.337], [1.266, 5.032, 6.228], [1.272, 2.521, 6.221], [3.755, 7.554, 6.229], [1.264, 0.001, 6.225], [3.752, 2.516, 6.22], [3.757, 5.036, 6.223], [-0.009, 5.04, 7.064], [5.03, 2.514, 7.053], [5.029, -0.003, 7.066], [2.508, -0.004, 7.168], [2.514, 5.042, 7.165], [2.512, 2.513, 7.167], [-0.003, 6.296, 7.924], [-0.008, 3.774, 7.906], [5.032, 1.258, 7.913], [2.511, 6.294, 8.101], [2.511, 3.779, 8.086], [2.512, 1.257, 8.095], [3.863, 6.292, 8.91], [1.163, 6.299, 8.913], [3.861, 3.772, 8.899], [1.16, 3.766, 8.896], [3.865, 1.248, 8.904], [1.161, 1.255, 8.905], [0.796, 5.028, 9.69], [4.224, 2.512, 9.695], [4.222, 5.029, 9.707], [0.796, 2.513, 9.708], [4.218, 7.549, 9.725], [0.799, 0.001, 9.726], [3.78, 5.032, 10.718], [1.24, 5.024, 10.709], [1.239, 2.512, 10.718], [3.78, 2.523, 10.714], [3.793, 7.533, 10.738], [1.221, 0.015, 10.74], [1.265, 5.55, 12.843], [3.754, 1.947, 12.841], [3.764, 4.798, 13.451], [1.249, 2.676, 13.455], [2.507, -0.039, 14.37], [5.026, -0.034, 14.381], [1.254, 4.62, 15.207], [3.768, 2.858, 15.209], [3.77, 5.631, 16.149], [1.253, 1.847, 16.153], [3.768, 0.921, 17.008], [1.253, 6.555, 17.007], [5.03, 3.736, 17.915], [2.512, 3.735, 17.916], [3.77, 6.559, 18.825], [1.252, 0.916, 18.829], [3.771, 1.849, 19.716], [1.253, 5.625, 19.716], [3.772, 4.691, 20.608], [1.253, 2.783, 20.61], [5.031, -0.04, 21.521], [2.512, -0.043, 21.52], [3.769, 2.779, 22.429], [1.256, 4.699, 22.43], [3.771, 5.624, 23.286], [1.253, 1.849, 23.283]]}, "structure_relaxed_in_r2scan": {"lattice_angstrom": [[5.035, 0.0, 0.0], [0.0, 7.553, 0.0], [0.025, 2.442, 38.918]], "species": ["Nb", "Nb", "Nb", "Nb", "Nb", "Nb", "Rh", "Rh", "H", "H", "H", "H", "H", "H", "C", "C", "C", "C", "C", "C", "C", "C", "C", "C", "C", "C", "C", "C", "C", "C", "C", "C", "C", "C", "C", "C", "C", "C", "C", "C", "C", "C", "C", "C", "C", "C", "C", "C", "C", "C", "C", "C", "C", "C", "C", "C", "C", "C", "C", "C", "C", "C", "C", "C", "C", "C", "C", "C", "C", "C", "C", "C", "C", "C", "C", "C", "C", "C", "C", "C", "C", "C", "C", "C", "C", "C", "C", "C", "C", "C", "C", "C", "C", "C", "C", "C", "C", "C", "C", "C", "C", "C", "C", "C", "C", "C", "C", "C", "C", "C", "C", "C", "C", "C", "C", "C", "C", "C", "C", "C", "C", "C", "C", "C", "C", "C", "C", "C", "C", "C", "C", "C", "C", "C", "C", "C", "C", "C", "C", "C", "C", "C", "C", "C", "C", "C", "H", "H", "H", "H", "H", "H", "Rh", "Rh", "Nb", "Nb", "Nb", "Nb", "Nb", "Nb", "Rh", "Rh", "Nb", "Nb", "Nb", "Nb", "Nb", "Nb", "Rh", "Rh", "Nb", "Nb", "Nb", "Nb", "Nb", "Nb", "Rh", "Rh"], "cartesian_positions_angstrom": [[3.746, 5.906, -14.536], [1.23, 4.239, -14.535], [5.005, 1.296, -13.698], [2.487, 1.296, -13.689], [3.746, 4.01, -12.727], [1.231, 6.135, -12.727], [1.246, 3.366, -12.151], [3.733, 6.775, -12.151], [3.805, 1.256, -9.839], [1.239, 1.264, -9.837], [1.244, 3.784, -9.854], [3.802, 6.285, -9.851], [1.245, 6.287, -9.841], [3.8, 3.777, -9.841], [4.229, 1.257, -8.829], [0.815, 1.261, -8.827], [0.814, 3.774, -8.833], [4.23, 6.294, -8.83], [0.814, 6.289, -8.83], [4.23, 3.775, -8.83], [1.175, 2.521, -8.023], [3.87, 2.517, -8.023], [1.172, -0.003, -8.026], [3.87, 7.551, -8.022], [1.174, 5.032, -8.025], [3.87, 5.034, -8.025], [2.523, 2.517, -7.217], [2.519, 7.552, -7.218], [2.522, 5.033, -7.217], [0.005, 2.513, -7.032], [5.041, -0.004, -7.03], [0.004, 5.033, -7.032], [2.521, 3.774, -6.29], [2.524, 1.258, -6.292], [2.523, 6.293, -6.29], [5.039, 1.254, -6.179], [5.038, 6.291, -6.179], [0.007, 3.773, -6.183], [1.279, 1.257, -5.345], [3.768, 3.775, -5.348], [1.277, 6.293, -5.343], [3.766, 1.26, -5.341], [3.766, 6.29, -5.34], [1.277, 3.775, -5.343], [3.763, 2.52, -4.452], [1.272, 7.552, -4.452], [1.273, 5.033, -4.452], [3.763, 5.03, -4.452], [1.273, 2.516, -4.453], [3.763, 7.552, -4.453], [2.518, 0.0, -3.561], [2.518, 2.518, -3.561], [2.518, 5.036, -3.561], [0.0, 0.0, -3.561], [0.0, 2.518, -3.561], [0.0, 5.036, -3.561], [2.518, 1.259, -2.67], [2.518, 3.777, -2.67], [2.518, 6.294, -2.67], [0.0, 1.259, -2.67], [0.0, 3.777, -2.67], [5.036, 6.294, -2.67], [3.777, 6.294, -1.78], [3.777, 1.259, -1.78], [3.777, 3.777, -1.78], [1.259, 6.294, -1.78], [1.259, 1.259, -1.78], [1.259, 3.777, -1.78], [3.777, 7.553, -0.89], [3.777, 2.518, -0.89], [3.777, 5.036, -0.89], [1.259, 7.553, -0.89], [1.259, 2.518, -0.89], [1.259, 5.036, -0.89], [0.0, 5.036, 0.0], [0.0, 0.0, 0.0], [0.0, 2.518, 0.0], [2.518, 5.036, 0.0], [2.518, 0.0, 0.0], [2.518, 2.518, 0.0], [0.0, 6.294, 0.89], [0.0, 1.259, 0.89], [0.0, 3.777, 0.89], [2.518, 6.294, 0.89], [2.518, 1.259, 0.89], [2.518, 3.777, 0.89], [1.259, 3.777, 1.78], [1.259, 6.294, 1.78], [1.259, 1.259, 1.78], [3.777, 3.777, 1.78], [3.777, 6.294, 1.78], [3.777, 1.259, 1.78], [1.259, 5.036, 2.67], [1.259, 7.553, 2.67], [1.259, 2.518, 2.67], [3.777, 5.036, 2.67], [3.777, 7.553, 2.67], [3.777, 2.518, 2.67], [2.518, 2.518, 3.561], [2.518, 5.036, 3.561], [2.518, 0.0, 3.561], [5.036, 2.518, 3.561], [5.036, 5.036, 3.561], [5.036, 0.0, 3.561], [2.519, 3.776, 4.444], [2.515, 6.295, 4.446], [2.516, 1.258, 4.445], [5.032, 6.294, 4.455], [5.035, 1.259, 4.454], [5.034, 3.777, 4.456], [1.27, 6.292, 5.342], [1.272, 1.263, 5.34], [3.761, 3.775, 5.343], [1.274, 3.774, 5.34], [3.759, 6.296, 5.342], [3.761, 1.261, 5.339], [1.271, 5.033, 6.232], [1.274, 2.518, 6.235], [3.758, 7.556, 6.23], [1.273, 0.001, 6.227], [3.761, 2.516, 6.234], [3.759, 5.036, 6.232], [-0.003, 5.042, 7.069], [5.034, 2.52, 7.07], [5.035, 0.005, 7.065], [2.515, -0.002, 7.177], [2.515, 5.037, 7.179], [2.518, 2.515, 7.18], [-0.001, 6.302, 7.92], [-0.004, 3.781, 7.917], [5.036, 1.26, 7.921], [2.518, 6.295, 8.106], [2.514, 3.776, 8.105], [2.518, 1.255, 8.104], [3.866, 6.299, 8.913], [1.169, 6.301, 8.912], [3.864, 3.779, 8.914], [1.164, 3.776, 8.913], [3.865, 1.264, 8.912], [1.172, 1.262, 8.912], [0.802, 5.041, 9.71], [4.226, 2.52, 9.72], [4.219, 5.038, 9.722], [0.809, 2.518, 9.723], [4.226, 7.559, 9.719], [0.81, 0.005, 9.723], [3.787, 5.033, 10.733], [1.233, 5.032, 10.733], [1.24, 2.52, 10.735], [3.797, 2.53, 10.743], [3.802, 7.562, 10.73], [1.234, 0.003, 10.733], [1.272, 5.442, 12.966], [3.752, 2.035, 12.966], [3.769, 4.806, 13.547], [1.255, 2.67, 13.547], [2.512, -0.038, 14.504], [5.03, -0.039, 14.511], [1.254, 4.571, 15.352], [3.77, 2.905, 15.352], [3.771, 5.679, 16.279], [1.254, 1.797, 16.28], [3.771, 0.939, 17.167], [1.254, 6.536, 17.167], [5.03, 3.737, 18.062], [2.512, 3.738, 18.065], [3.771, 6.576, 18.967], [1.254, 0.899, 18.967], [3.773, 1.849, 19.865], [1.252, 5.626, 19.865], [3.772, 4.677, 20.764], [1.254, 2.798, 20.764], [5.031, -0.039, 21.669], [2.513, -0.039, 21.666], [3.771, 2.759, 22.565], [1.255, 4.716, 22.565], [3.772, 5.573, 23.452], [1.254, 1.902, 23.45]]}}, {"contact_face": "(100)", "contact_strains_percent": [-2.2, -2.2], "area_angstrom2": 25.4, "formula": "C88H8Nb20Rh7", "electron_barrier_eV": 4.24, "hole_barrier_eV": 1.06, "interface_energy_J_per_m2": 2.77, "k_mesh": [6, 6, 1], "largest_force_eV_per_angstrom": 0.266, "relaxation_settled": true, "thickest_mixed_layer_angstrom": 0.0, "contact_atoms": 27, "contact_atoms_over_3.6_angstrom_from_the_semiconductors": 26, "structure_from_the_learned_potential": {"lattice_angstrom": [[5.035, 0.0, 0.0], [0.0, 5.035, 0.0], [1.269, 2.51, 40.98]], "species": ["Nb", "Nb", "Rh", "Nb", "Rh", "Nb", "Nb", "H", "H", "H", "H", "C", "C", "C", "C", "C", "C", "C", "C", "C", "C", "C", "C", "C", "C", "C", "C", "C", "C", "C", "C", "C", "C", "C", "C", "C", "C", "C", "C", "C", "C", "C", "C", "C", "C", "C", "C", "C", "C", "C", "C", "C", "C", "C", "C", "C", "C", "C", "C", "C", "C", "C", "C", "C", "C", "C", "C", "C", "C", "C", "C", "C", "C", "C", "C", "C", "C", "C", "C", "C", "C", "C", "C", "C", "C", "C", "C", "C", "C", "C", "C", "C", "C", "C", "C", "C", "C", "C", "C", "H", "H", "H", "H", "Nb", "Nb", "Rh", "Nb", "Rh", "Nb", "Nb", "Nb", "Rh", "Nb", "Nb", "Nb", "Nb", "Nb", "Rh", "Nb", "Rh", "Nb", "Nb", "Nb"], "cartesian_positions_angstrom": [[3.763, 2.501, -15.75], [1.244, 2.5, -15.749], [5.022, 5.019, -15.778], [2.504, 5.015, -14.287], [2.505, 2.5, -13.306], [5.018, 1.221, -13.243], [5.019, 3.794, -13.244], [2.516, 1.287, -10.725], [2.515, 3.754, -10.723], [0.006, 1.246, -10.716], [0.002, 3.785, -10.719], [2.52, 3.323, -9.715], [2.517, 1.709, -9.713], [-0.001, 1.711, -9.707], [0.0, 3.323, -9.707], [3.775, 1.353, -8.906], [1.257, 1.35, -8.909], [1.261, 3.682, -8.906], [3.776, 3.681, -8.902], [3.774, 0.0, -8.094], [1.257, 0.0, -8.097], [3.778, 2.514, -7.912], [1.257, 2.514, -7.915], [5.036, -0.0, -7.169], [2.513, 5.038, -7.169], [0.0, 2.52, -7.062], [2.518, 2.516, -7.064], [0.002, 3.792, -6.227], [0.003, 1.246, -6.226], [2.516, 1.244, -6.225], [2.518, 3.793, -6.229], [3.779, 3.791, -5.34], [3.776, 1.245, -5.339], [1.259, 3.792, -5.338], [1.259, 1.245, -5.332], [3.776, 2.518, -4.455], [1.259, 2.52, -4.452], [3.777, 5.036, -4.444], [1.259, 5.034, -4.441], [2.518, 2.518, -3.561], [2.518, 0.0, -3.561], [0.0, 2.518, -3.561], [0.0, 0.0, -3.561], [2.518, 3.777, -2.67], [2.518, 1.259, -2.67], [0.0, 3.777, -2.67], [0.0, 1.259, -2.67], [3.777, 1.259, -1.78], [3.777, 3.777, -1.78], [1.259, 1.259, -1.78], [1.259, 3.777, -1.78], [3.777, 2.518, -0.89], [3.777, 5.036, -0.89], [1.259, 2.518, -0.89], [1.259, 5.036, -0.89], [0.0, 0.0, 0.0], [0.0, 2.518, 0.0], [2.518, 0.0, 0.0], [2.518, 2.518, 0.0], [0.0, 1.259, 0.89], [0.0, 3.777, 0.89], [2.518, 1.259, 0.89], [2.518, 3.777, 0.89], [1.259, 3.777, 1.78], [1.259, 1.259, 1.78], [3.777, 3.777, 1.78], [3.777, 1.259, 1.78], [1.259, 0.0, 2.67], [1.259, 2.518, 2.67], [3.777, 0.0, 2.67], [3.777, 2.518, 2.67], [2.518, 2.518, 3.561], [2.518, 0.0, 3.561], [5.036, 2.518, 3.561], [5.036, 0.0, 3.561], [5.035, 1.246, 4.45], [5.038, 3.789, 4.449], [2.522, 3.789, 4.452], [2.518, 1.245, 4.45], [1.261, 3.796, 5.338], [1.259, 1.249, 5.336], [3.781, 3.797, 5.339], [3.777, 1.247, 5.338], [1.26, 2.522, 6.176], [3.779, 2.522, 6.177], [1.263, 5.04, 6.281], [3.779, 5.039, 6.283], [5.037, 2.522, 7.03], [2.519, 2.524, 7.03], [2.521, 5.038, 7.21], [5.038, 5.045, 7.207], [2.521, 3.688, 8.02], [2.522, 1.357, 8.015], [5.038, 3.691, 8.024], [5.036, 1.357, 8.024], [1.264, 1.716, 8.816], [1.265, 3.326, 8.817], [3.777, 3.334, 8.824], [3.775, 1.72, 8.828], [1.265, 1.272, 9.836], [3.767, 1.285, 9.835], [1.264, 3.785, 9.83], [3.778, 3.772, 9.83], [1.248, 3.746, 12.33], [1.248, 1.26, 12.342], [3.765, 5.013, 12.376], [3.773, 2.492, 13.376], [1.254, 2.496, 14.864], [2.511, 5.01, 14.834], [5.028, 5.011, 14.835], [3.771, 2.494, 16.086], [3.769, 5.012, 17.426], [1.252, 3.755, 17.43], [1.252, 1.24, 17.427], [3.771, 2.494, 18.708], [5.028, 5.013, 20.032], [2.514, 5.012, 20.033], [1.254, 2.495, 20.033], [3.771, 2.495, 21.358], [3.77, 5.013, 22.637], [1.253, 3.755, 22.636], [1.252, 1.239, 22.638], [3.771, 2.493, 23.98]]}, "structure_relaxed_in_r2scan": {"lattice_angstrom": [[5.035, 0.0, 0.0], [0.0, 5.035, 0.0], [1.277, 2.506, 41.165]], "species": ["Nb", "Nb", "Rh", "Nb", "Rh", "Nb", "Nb", "H", "H", "H", "H", "C", "C", "C", "C", "C", "C", "C", "C", "C", "C", "C", "C", "C", "C", "C", "C", "C", "C", "C", "C", "C", "C", "C", "C", "C", "C", "C", "C", "C", "C", "C", "C", "C", "C", "C", "C", "C", "C", "C", "C", "C", "C", "C", "C", "C", "C", "C", "C", "C", "C", "C", "C", "C", "C", "C", "C", "C", "C", "C", "C", "C", "C", "C", "C", "C", "C", "C", "C", "C", "C", "C", "C", "C", "C", "C", "C", "C", "C", "C", "C", "C", "C", "C", "C", "C", "C", "C", "C", "H", "H", "H", "H", "Nb", "Nb", "Rh", "Nb", "Rh", "Nb", "Nb", "Nb", "Rh", "Nb", "Nb", "Nb", "Nb", "Nb", "Rh", "Nb", "Rh", "Nb", "Nb", "Nb"], "cartesian_positions_angstrom": [[3.752, 2.506, -15.92], [1.23, 2.506, -15.92], [5.009, 5.026, -15.851], [2.492, 5.026, -14.373], [2.492, 2.506, -13.504], [5.01, 1.252, -13.346], [5.009, 3.771, -13.362], [2.521, 1.29, -10.727], [2.521, 3.745, -10.725], [0.006, 1.265, -10.734], [0.002, 3.762, -10.728], [2.522, 3.326, -9.714], [2.521, 1.708, -9.715], [0.004, 1.704, -9.718], [-0.001, 3.321, -9.714], [3.779, 1.352, -8.908], [1.262, 1.349, -8.909], [1.26, 3.685, -8.913], [3.779, 3.688, -8.907], [3.772, 0.002, -8.101], [1.259, -0.002, -8.105], [3.776, 2.52, -7.914], [1.257, 2.518, -7.917], [5.035, 0.005, -7.177], [2.514, 5.042, -7.173], [-0.0, 2.519, -7.066], [2.515, 2.517, -7.064], [-0.004, 3.794, -6.233], [-0.003, 1.247, -6.226], [2.516, 1.246, -6.223], [2.515, 3.794, -6.232], [3.773, 3.794, -5.342], [3.775, 1.245, -5.334], [1.255, 3.792, -5.344], [1.256, 1.244, -5.336], [3.776, 2.522, -4.455], [1.259, 2.521, -4.456], [3.777, 5.034, -4.443], [1.259, 5.033, -4.444], [2.518, 2.518, -3.561], [2.518, 0.0, -3.561], [0.0, 2.518, -3.561], [0.0, 0.0, -3.561], [2.518, 3.777, -2.67], [2.518, 1.259, -2.67], [0.0, 3.777, -2.67], [0.0, 1.259, -2.67], [3.777, 1.259, -1.78], [3.777, 3.777, -1.78], [1.259, 1.259, -1.78], [1.259, 3.777, -1.78], [3.777, 2.518, -0.89], [3.777, 5.036, -0.89], [1.259, 2.518, -0.89], [1.259, 5.036, -0.89], [0.0, 0.0, 0.0], [0.0, 2.518, 0.0], [2.518, 0.0, 0.0], [2.518, 2.518, 0.0], [0.0, 1.259, 0.89], [0.0, 3.777, 0.89], [2.518, 1.259, 0.89], [2.518, 3.777, 0.89], [1.259, 3.777, 1.78], [1.259, 1.259, 1.78], [3.777, 3.777, 1.78], [3.777, 1.259, 1.78], [1.259, 0.0, 2.67], [1.259, 2.518, 2.67], [3.777, 0.0, 2.67], [3.777, 2.518, 2.67], [2.518, 2.518, 3.561], [2.518, 0.0, 3.561], [5.036, 2.518, 3.561], [5.036, 0.0, 3.561], [5.037, 1.245, 4.45], [5.032, 3.79, 4.45], [2.517, 3.79, 4.451], [2.52, 1.245, 4.45], [1.257, 3.791, 5.339], [1.261, 1.245, 5.339], [3.775, 3.792, 5.342], [3.778, 1.244, 5.342], [1.257, 2.518, 6.174], [3.775, 2.518, 6.177], [1.259, 5.036, 6.285], [3.777, 5.036, 6.287], [5.036, 2.52, 7.026], [2.514, 2.516, 7.025], [2.518, 5.034, 7.212], [5.037, 5.037, 7.213], [2.52, 3.685, 8.019], [2.519, 1.348, 8.019], [5.032, 3.688, 8.021], [5.029, 1.351, 8.02], [1.257, 1.705, 8.822], [1.258, 3.322, 8.82], [3.776, 3.33, 8.83], [3.773, 1.712, 8.828], [1.257, 1.263, 9.837], [3.771, 1.293, 9.839], [1.258, 3.767, 9.835], [3.777, 3.75, 9.841], [1.251, 3.787, 12.349], [1.249, 1.22, 12.405], [3.767, 5.013, 12.534], [3.769, 2.501, 13.407], [1.25, 2.5, 14.86], [2.506, 5.01, 14.952], [5.03, 5.01, 14.953], [3.768, 2.494, 16.148], [3.768, 5.013, 17.52], [1.25, 3.755, 17.492], [1.25, 1.239, 17.486], [3.768, 2.496, 18.779], [5.025, 5.014, 20.094], [2.51, 5.014, 20.094], [1.25, 2.495, 20.096], [3.768, 2.496, 21.408], [3.768, 5.013, 22.672], [1.25, 3.754, 22.698], [1.25, 1.238, 22.701], [3.768, 2.495, 24.039]]}}], "notes_on_the_results": {"notes": ["the search could add or remove atoms at the chemical potentials given, as if from a reservoir, and the interface energy includes what that gained; had the two crystals been their only source, with pure elements left over, the same cells would give 2.76 J/m², or less if those elements reacted in turn"]}, "run_times": ["structure search with the learned potential PET-MAD, 2 runs (123 to 178 atoms): 701 to 950 s each on 16 vCPUs (Intel Xeon).", "r²SCAN relaxation in our DFT code, 2 runs (123 to 178 atoms): 234 to 352 s each on 16 vCPUs (AMD EPYC).", "r²SCAN single point in our DFT code, 2 runs (123 to 178 atoms): 301 to 624 s each on 16 vCPUs (AMD EPYC, Intel Xeon)."]}